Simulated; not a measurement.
{"material": "amorphous Zr₆₇Ta₃₃ oxide", "nominal_atomic_percent": {"O": 68.4, "Ta": 10.43, "Zr": 21.17}, "how_its_cells_were_made": "The learned potential PET-MAD-S 1.6 cooled 6 melts of about 99 atoms (starting temperature 4300 to 4500 K) at 95 to 98 K/ps, with its pressure corrected to DFT's, to 45% of their starting temperature, and then to 300 K in a few ps. VASP, in r²SCAN+rVV10 without spin, then relaxed each glass's atoms and volume at 0 K. Springs kept the hot anions from pairing. So fast a quench leaves more disorder than a real glass has, and the composition may really crystallise or unmix.", "cell": "Number 2 of 6. One cell's values scatter about the glass's.", "atoms_in_the_cell": {"O": 67, "Ta": 10, "Zr": 21}, "structure": {"method": "A learned potential's quench, last relaxed in r²SCAN+rVV10 by our DFT code.", "cubic_cell_side_angstrom": 10.692, "positions_angstrom": {"O": [[1.28, 1.3, 6.6], [0.67, 6.79, 7.53], [2.27, 3.23, 4.71], [10.39, 1.56, 9.27], [0.81, 6.78, 3.18], [10.16, 3.36, 6.9], [7.8, 3.02, 4.74], [6.41, 8.06, 6.68], [10.05, 8.27, 5.02], [10.17, 9.28, 7.63], [9.82, 5.11, 2.42], [6.19, 0.82, 5.52], [1.0, 8.61, 10.01], [6.0, 6.55, 8.68], [8.09, 2.07, 0.49], [2.84, 7.38, 8.56], [7.84, 1.74, 7.18], [2.44, 10.07, 8.66], [2.2, 9.09, 6.46], [7.67, 9.7, 8.16], [4.51, 8.98, 9.89], [1.54, 9.54, 1.61], [3.08, 7.89, 0.88], [1.88, 0.84, 0.11], [5.2, 1.94, 7.65], [6.22, 0.72, 9.89], [10.49, 2.84, 4.32], [10.17, 5.42, 5.19], [9.72, 7.06, 0.16], [6.45, 3.89, 1.65], [9.21, 10.11, 10.59], [0.08, 3.0, 0.7], [2.57, 4.29, 7.5], [7.78, 9.46, 4.63], [3.21, 0.48, 4.87], [4.96, 10.07, 7.52], [5.32, 6.3, 1.29], [7.38, 6.66, 3.09], [3.04, 8.25, 3.88], [1.99, 3.87, 2.31], [3.98, 5.14, 9.61], [2.29, 1.44, 2.73], [9.66, 8.33, 2.39], [8.0, 5.06, 10.33], [5.14, 4.34, 7.31], [0.02, 4.66, 8.94], [1.0, 9.99, 4.01], [4.59, 2.9, 5.1], [3.95, 2.71, 1.25], [8.15, 6.68, 5.69], [4.45, 6.61, 6.48], [2.23, 3.47, 9.87], [2.08, 5.84, 5.13], [7.69, 4.62, 7.18], [10.25, 0.77, 2.15], [7.69, 0.37, 2.64], [5.99, 5.08, 5.11], [5.25, 9.32, 3.07], [4.09, 4.69, 3.43], [8.68, 7.15, 8.08], [2.93, 1.84, 8.33], [1.2, 5.85, 0.32], [5.29, 1.51, 2.95], [6.89, 8.19, 0.17], [5.58, 3.25, 9.94], [9.73, 0.57, 5.17], [4.02, 10.36, 1.19]], "Ta": [[1.14, 8.61, 8.07], [3.7, 2.79, 3.32], [2.68, 9.69, 10.61], [1.97, 2.56, 0.88], [6.49, 6.13, 6.71], [6.5, 0.49, 8.1], [9.68, 1.17, 0.37], [9.17, 2.28, 5.7], [6.39, 10.62, 3.88], [4.07, 3.39, 8.67]], "Zr": [[8.49, 8.6, 6.48], [9.63, 5.47, 7.18], [8.53, 8.36, 9.85], [3.01, 10.01, 3.04], [6.04, 5.26, 10.37], [0.86, 4.64, 3.83], [1.48, 7.81, 4.91], [3.71, 4.84, 5.68], [4.7, 8.05, 8.05], [9.85, 4.96, 0.35], [0.77, 7.65, 1.28], [6.06, 2.01, 0.94], [9.22, 6.71, 3.74], [1.99, 5.65, 9.17], [3.2, 0.36, 6.93], [6.02, 5.29, 2.95], [9.53, 10.01, 3.4], [6.29, 2.97, 6.14], [1.14, 1.27, 4.58], [0.92, 2.64, 8.24], [5.11, 8.38, 1.09]]}}, "density": {"method": "The volume that VASP's r²SCAN+rVV10 gave after the learned potential's quench.", "known_error": "It was 4% from the measured density (root mean square) in 45 oxide glasses and dense films.", "g_per_cm3": 6.52}, "thermal_conductivity": {"method": "Calculated by the harmonic theory of Allen and Feldman, in r²SCAN+rVV10 without spin, by our plane-wave PAW DFT code. That relaxed the cell's atoms again at its volume, to 0.003 eV/Å, and found its force constants by perturbation theory, at 500 eV and Γ. They were interpolated to 4×4×4 wavevectors, with the long-ranged forces of the Born charges. A mode's diffusivity sums its couplings to the others by the heat flux, and we gave that sum's delta function a Gaussian's standard deviation of 1.2 meV, which is four spacings of the lower half of the modes. The modes have Bose–Einstein statistics, and the structure is frozen at every temperature. Anharmonicity, the long free paths of sound waves, any electrons' heat and a film's interfaces are left out.", "known_error": "It usually reads low, and it failed its check on films. For about 55 bulk oxide glasses at room temperature, it gave a median 0.8 of the measured value, and 0.65 to 1.1 for eight in ten. About a quarter of those were measured as diffusivities, which we multiplied by our own heat capacities. For 19 oxide and nitride films the median was 0.8 too, but that range was 0.5 to 1.6, and it predicted the changes between one laboratory's films no better than assuming none. In–Zn and In–Ga–Zn oxides read 0.45 to 0.75, and no oxide of Hf or Zr could be checked. Other temperatures are nearly unchecked, and the cold values can be much lower still, as Si₃N₄'s was at 100 K.", "at_300_k_w_per_m_k": 0.935, "along_x_y_and_z_at_300_k_w_per_m_k": [1.01, 0.916, 0.874], "by_temperature_w_per_m_k": {"100 K": 0.44, "150 K": 0.625, "200 K": 0.763, "250 K": 0.863, "300 K": 0.935, "400 K": 1.03, "500 K": 1.08, "600 K": 1.11}}, "dielectric_response": {"method": "Perturbation theory in r²SCAN+rVV10 by our DFT code, on a shifted 2×2×2 mesh, with the ions' part from the harmonic modes at Γ. One soft mode can dominate that part in a cell.", "known_error": "These weren't themselves checked against measurements. In 356 oxide cells both constants were a median 2% above those of a method in VASP, whose static constant erred by about 25% against measured oxides. That one was 1.6 to 1.8 times too high for five of nine films with much La or Zr, and only 0.4 to 0.6 of the four highest measured constants, those of Nb₂O₅, SrTa₂O₆, LaLuO₃ and a bismuth borate.", "electronic_dielectric_constant": 4.74, "static_dielectric_constant": 24.3, "mean_born_charges_e": {"O": -2.55, "Ta": 5.89, "Zr": 5.34}}, "run_times": ["r²SCAN+rVV10 relaxation, perturbation theory with a field and Allen–Feldman sums in our DFT code (98 atoms): 501 s on 16 vCPUs (AMD EPYC)."]}